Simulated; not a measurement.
{"formula": "LaTmO3", "space_group": "Pnma", "property": "point defect", "of": {"defect": "O vacancy", "site": ["O", "4c", 0.4485, 0.25, 0.6212]}, "method": {"name": "HSE06 supercell at one k-point, with the atoms held where r²SCAN left them after a search in PBEsol, and corrected for its size", "program": "VASP 6.6.1, with our DFT code for the band gap and the permittivities, and pydefect 0.10.1 for the correction", "known_error": "Seven anion vacancies' levels were 0.5 eV from measured ones on average."}, "notes": ["Each charge's spin was chosen at a k-point that splits degenerate levels, and in PBEsol unless another came close there, so a higher one may be the true one.", "The remaining notes are on the crystal's structure and ground state.", "Tm is calculated as trivalent, with its 4f electrons held in the core, so their moment and levels are left out. Its PAW file is pslibrary's, regenerated with an added f projector that was set by agreement with VASP.", "Tm's empty 4f level may really lie below the conduction band, and narrow the gap.", "The gap in r²SCAN is usually too narrow, unless a real 4f level lies inside it."], "caution": "Some of these results are doubtful; see the notes after them.", "values": {"host_band_gap_eV": 6.45, "stable_charges": [2, 1, 0, -2], "further_charges_may_be_stable": true, "transition_levels": [{"charges": "+2/+1", "above_valence_band_eV": 3.28, "below_conduction_band_eV": 3.17}, {"charges": "+1/0", "above_valence_band_eV": 4.3, "below_conduction_band_eV": 2.15}, {"charges": "0/-2", "above_valence_band_eV": 5.69, "below_conduction_band_eV": 0.76}]}, "structure": {"cell": {"a": 6.017, "b": 8.394, "c": 5.828}, "sites": [["La", "4c", 0.0487, 0.25, 0.4854], ["Tm", "4a", 0, 0, 0], ["O", "4c", 0.4485, 0.25, 0.6212], ["O", "8d", 0.196, 0.5645, 0.6944]], "relaxed_in": "r²SCAN", "starting_structure": "a calculated one from the Materials Project"}, "ground_state": {"method": "r²SCAN", "program": "our DFT code", "energy_above_hull_meV_per_atom": 0, "magnetic_order_without_4f_moments": "none"}, "notes_on_the_results": {"notes": ["Charges from +2 to −4 were calculated, in a supercell of 80 atoms whose images lie 11.7 Å apart. There, at one mean-value k-point, away from Γ, VASP relaxed 18 defect structures with PBEsol, and then, with r²SCAN, the best at each charge that the defect held. A relaxation stops, often at its first step in the second functional, once it is predicted to gain under 4 meV more in the first or 8 meV in the second, and that gain is counted. One that runs out of steps may have up to 50 meV left. The size correction (after Kumagai and Oba) uses a static permittivity of 27 to 38 by axis. Of two sites it is on the one that is lowest at a charge of +2, by 0.07 eV in PBEsol. Its other charges were started only there, and on another site its levels may differ.", "VASP then ran HSE06 on seven of the defect's structures and on the perfect cell, with the atoms held. Those are the states that were stable in r²SCAN or might become so, and the hybrid hasn't tested any other charge. The valence-band top is the perfect cell's highest level, moved by r²SCAN's step from its k-point to the true top, and the gap of 6.4 eV is HSE06's by our DFT code. The 4f electrons of Tm are held in the core, so any band edge, level or trapping that they would bring is left out.", "The study in r²SCAN has these doubts. A charge more negative than −2 would be unusual for this defect, and isn't counted. Whether a charge more negative than −2 is stable isn't known, since that turns on an energy that this method can't give. The hybrid ran only on its structures, so a level beside a charge of −3 isn't settled here either.", "As the Fermi level rises through the gap, the defect's charge seems to go from +2 to +1, then 0, then −2, then −3, then −4. (+2/+1) lies 3.28 eV above the valence-band top and 3.17 eV below the conduction-band bottom. (+1/0) lies 4.30 eV above the valence-band top and 2.15 eV below the conduction-band bottom. (0/−2) lies 5.69 eV above the valence-band top and 0.76 eV below the conduction-band bottom. It takes more than one electron at once, but there the charge −1 lies 0.01 eV higher, so near that a negative U isn't shown. (−2/−3) isn't settled, and came out 5.97 eV above the valence-band top and 0.48 eV below the conduction-band bottom. (−3/−4) isn't settled, and came out 6.09 eV above the valence-band top and 0.36 eV below the conduction-band bottom.", "Counting from the valence-band top, the study from r²SCAN's energies, in the same gap, has (+2/+1) at 3.24 eV; (+1/0) at 4.30 eV; (0/−1) at 5.55 eV; (−1/−2) at 5.56 eV; (−2/−3) at 5.84 eV; (−3/−4) at 5.99 eV. Not all of that study's levels are settled.", "At a charge of +2, its 2 nearest Tm (at first 2.24 Å away) move about 0.25 Å outwards, and its 2 nearest La (at first 2.37 to 2.53 Å away) move about 0.2 Å outwards. At a charge of +1, with one unpaired electron and 78% of the atoms' spin on two Tm and two La, its 2 nearest Tm (at first 2.24 Å away) move about 0.1 Å outwards, and its 2 nearest La (at first 2.37 to 2.53 Å away) move about 0.1 Å outwards. At a charge of 0, its 2 nearest Tm (at first 2.24 Å away) move by under 0.05 Å on average, and its 2 nearest La (at first 2.37 to 2.53 Å away) move about 0.05 Å outwards. At a charge of −2, with two unpaired electrons and 83% of the atoms' spin on four La and two Tm, its 2 nearest Tm (at first 2.24 Å away) move about 0.15 Å inwards, and its 2 nearest La (at first 2.37 to 2.53 Å away) move about 0.05 Å outwards. At a charge of −3, with one unpaired electron and 76% of the atoms' spin on two La and two Tm, its 2 nearest Tm (at first 2.24 Å away) move about 0.25 Å inwards, and its 2 nearest La (at first 2.37 to 2.53 Å away) move about 0.05 Å outwards.", "Much of the conduction-band bottom lies on La, whose 4f levels r²SCAN misplaces, so the defect's levels are less sure than usual. At a charge of −3 or −4 the defect has more electrons than its kind usually holds. The extra electrons may be trapped on the host's atoms beside it, and no run shows whether they would be lower if trapped far away.", "HSE06 often makes so wide a gap too narrow, by a few tenths of an eV or, in the widest, by over 2 eV, so levels may lie further from one edge or both than is given, and one just inside the true gap may be missed.", "The remaining notes are on the crystal's structure and ground state.", "Learned potentials relaxed some other structures of this formula and put them higher, and DFT didn't calculate them, so one may still be lower."]}, "run_times": {"this_property": ["Our DFT code, r²SCAN single point (20 atoms, 36 k-points): 16 s on 4 vCPUs (Intel Xeon Platinum 8259CL).", "Our DFT code, HSE06 single point with band energies (20 atoms, 24 k-points, bands at 2 k-points): 2.2 min on 16 vCPUs (Intel Xeon).", "Our DFT code, r²SCAN single point with band energies (20 atoms, 64 k-points, bands at 4 k-points): 24 s on 4 vCPUs (Intel Xeon 6975P-C).", "Our DFT code, r²SCAN DFPT Γ-point phonons, permittivity and Born charges with their ground state (20 atoms, 36 k-points, 144-point k-mesh for the field's response in a reduced basis): 3.9 min on 16 vCPUs (AMD EPYC).", "pydefect, finite-size charge corrections, 28 runs: 2 to 4 s each on 4 vCPUs, summing to 65 s.", "Its runs, timed or not, include those on the perfect crystal, and the semilocal search for the defect's structures."]}}